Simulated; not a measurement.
{"material": "amorphous Sn₃₈Ga₃₁Zn₂₃In₈ oxide", "family": "amorphous oxide semiconductors", "design": {"base": "Sn", "second": "Ga", "second_percent": 31, "third": "Zn", "third_percent": 23, "fourth": "In", "fourth_percent": 8}, "nominal_atomic_percent": {"Ga": 12.04, "In": 3.11, "O": 61.17, "Sn": 14.76, "Zn": 8.93}, "method": "One cell of this glass, which learned potentials quenched from the melt and DFT then relaxed. One cell's values scatter about the glass's. Springs kept the hot anions from pairing. So fast a quench leaves more disorder than a real glass has, and the composition may really crystallise or unmix. VASP then calculated the cells in r²SCAN+rVV10 at one k-point, without spin. A cell counts as relaxed if no force is over 0.15 eV/Å. A learned potential proposes how the ions follow a strain or a field, and directions in which it slides are pinned. That can leave one cell's modulus a fifth too high. The moduli are Voigt's averages, an upper bound. Neighbours are counted within 1.32 times the cation's usual distance to its three nearest anions, and their means are over the cations. The mean bond length averages each kind of bond's median. The formation energy is from the elements' crystals and molecules, whose runs had their own cutoff and k-meshes, with no correction. The electrons' responses are plain r²SCAN's. ε∞ is from our DFT code, by perturbation theory on a 3×3×3 mesh, with the cells as VASP had relaxed them. The ions' part of κ is VASP's, with Born charges from a finite field at one k-point. The spectrum is VASP's, of independent electrons on a 3×3×3 mesh, with the empty bands raised by HSE06's shift. Tauc's line is fitted where α is 30,000 to 200,000 per cm, and no gap is given where it ends well below the cells' lowest transitions. The index is at 633 nm, from our DFT code's ε∞, with that spectrum's dispersion.", "check_against_measurements": {"summary": "Against measurements on dense films and bulk glasses of oxides and oxynitrides, this method's mean error, and its root-mean-square error in a change, were: density 1% low and 5% (45 cases); Young's modulus 18% low and 21% (29 cases); index 1% high and 3% (34 cases); dielectric constant κ 3% low and 37% (76 cases); Tauc gap 13% low and 23% (31 cases, and 1 with no value). Over amorphous materials of all sorts, they were 1% high and 2% for 50 bond lengths, and 1% high and 13% for 53 coordination numbers. No formation energy or thermal conductivity was compared. Those cases had ε∞ from VASP's finite field at one k-point, so the index and κ with our DFT code's ε∞ haven't been compared with measurements.", "properties": {"density": {"bar": "met", "least_change_taken_as_resolved": "12%"}, "Young's modulus": {"bar": "missed, with an error in a change of 21% (23% among films), against a bar of 11% and 64% for predicting no change", "least_change_taken_as_resolved": "26%"}, "refractive index": {"bar": "missed, with an error in a change of 4.1% among films, against a bar of 3.5% and 19% for predicting no change", "least_change_taken_as_resolved": "7%"}, "dielectric constant κ": {"bar": "missed, with an error in a change of 37% (45% among films), against a bar of 15% and 90% for predicting no change", "least_change_taken_as_resolved": "57%"}, "mean bond length": {"bar": "missed, with an error in a change of 2.7% among films, against a bar of 2% and 22% for predicting no change", "least_change_taken_as_resolved": "4%"}, "mean coordination number": {"bar": "missed, with an error in a change of 13% (15% among films), against a bar of 10% and 69% for predicting no change", "least_change_taken_as_resolved": "17%"}}}, "atoms_in_the_cell": {"Ga": 13, "In": 3, "O": 63, "Sn": 15, "Zn": 9}, "density_g_per_cm3": 6.127, "youngs_modulus_gpa": 115.834, "mean_coordination": 5.2, "mean_bond_length_angstrom": 2.014, "formation_energy_ev_per_atom": -1.791, "static_dielectric_constant": 14.024, "refractive_index": 2.076, "bulk_modulus_gpa": 106.622, "shear_modulus_gpa": 43.912, "electronic_dielectric_constant": 4.12, "hse06_gap_between_levels_at_gamma_ev": 2.507, "failures": [], "structure_from_the_learned_potential": {"cubic_cell_side_angstrom": 10.821, "positions_angstrom": {"Ga": [[4.893, 2.404, 3.559], [7.259, 0.843, 3.937], [0.017, 1.641, 2.646], [0.164, 8.219, 2.867], [0.982, 6.787, 5.426], [9.819, 1.088, 5.983], [4.277, 5.728, 9.037], [1.68, 7.061, 8.779], [4.851, 5.423, 1.132], [3.517, 7.386, 3.439], [4.989, 0.784, 0.835], [9.719, 8.057, 7.566], [3.864, 8.713, 9.839]], "In": [[4.397, 7.03, 6.251], [1.496, 6.143, 0.639], [7.055, 5.048, 3.816]], "O": [[0.069, 1.744, 9.368], [4.152, 2.184, 1.845], [4.782, 6.903, 10.698], [5.313, 10.364, 6.927], [0.085, 6.377, 2.238], [2.31, 7.857, 10.386], [8.074, 6.219, 0.109], [6.832, 2.697, 3.534], [7.849, 7.039, 3.464], [6.81, 8.725, 1.119], [2.807, 10.379, 8.891], [4.894, 2.395, 7.67], [4.928, 6.646, 2.594], [7.17, 3.807, 7.886], [2.124, 8.108, 2.43], [9.595, 8.58, 1.568], [6.272, 4.469, 1.852], [2.741, 6.644, 4.93], [8.955, 6.296, 7.511], [4.766, 8.565, 4.326], [9.07, 1.415, 2.191], [3.07, 5.001, 1.551], [7.771, 2.784, 10.468], [1.698, 3.309, 7.24], [4.804, 4.315, 10.254], [8.31, 8.416, 9.138], [9.55, 2.536, 7.032], [3.035, 0.055, 3.549], [4.118, 5.077, 7.261], [3.067, 1.146, 5.945], [5.319, 1.257, 9.948], [9.076, 10.588, 10.687], [6.203, 6.134, 8.771], [1.467, 1.2, 1.372], [7.82, 9.923, 3.504], [2.332, 5.397, 9.351], [0.264, 10.706, 6.44], [6.37, 7.797, 6.735], [10.401, 4.545, 8.584], [7.638, 0.6, 8.219], [0.063, 1.575, 4.504], [2.515, 9.38, 5.793], [8.66, 9.102, 6.482], [6.661, 0.856, 1.646], [0.818, 4.096, 0.266], [0.999, 3.228, 2.787], [0.257, 5.09, 5.199], [8.851, 4.416, 2.557], [3.973, 3.537, 4.572], [10.572, 7.903, 4.617], [0.529, 10.154, 3.134], [5.447, 0.756, 4.248], [8.217, 4.686, 5.598], [5.811, 5.659, 5.35], [3.504, 7.562, 8.164], [0.695, 7.262, 7.195], [0.931, 9.861, 0.299], [2.631, 2.336, 10.115], [10.782, 6.95, 10.036], [5.662, 9.104, 9.367], [8.054, 0.986, 5.538], [10.799, 9.265, 8.581], [3.824, 10.15, 0.68]], "Sn": [[3.522, 3.249, 6.466], [2.216, 10.086, 1.907], [1.226, 3.593, 9.153], [4.27, 10.333, 5.238], [1.496, 0.188, 4.91], [7.015, 5.748, 6.968], [6.996, 9.534, 7.708], [9.899, 4.444, 6.657], [10.109, 8.855, 10.397], [8.132, 10.211, 1.545], [6.009, 3.045, 9.345], [6.706, 7.538, 10.231], [7.715, 2.964, 1.649], [1.513, 0.628, 10.069], [2.356, 3.13, 1.285]], "Zn": [[4.397, 0.616, 8.295], [9.273, 5.684, 9.577], [7.47, 2.154, 6.948], [8.873, 6.434, 1.844], [10.697, 4.683, 3.29], [8.951, 1.321, 9.469], [1.572, 9.629, 7.482], [8.557, 8.381, 4.711], [6.249, 8.072, 2.914]]}}, "structure_relaxed_by_dft": {"cubic_cell_side_angstrom": 10.784, "positions_angstrom": {"Ga": [[4.888, 2.389, 3.509], [7.262, 0.831, 3.915], [0.019, 1.513, 2.704], [0.159, 8.207, 2.876], [0.949, 6.705, 5.394], [9.705, 1.008, 6.066], [4.253, 5.749, 9.008], [1.634, 7.034, 8.765], [4.829, 5.398, 1.112], [3.5, 7.322, 3.41], [4.969, 0.792, 0.789], [9.695, 8.014, 7.533], [3.838, 8.711, 9.81]], "In": [[4.37, 7.059, 6.216], [1.468, 6.114, 0.652], [7.003, 5.028, 3.784]], "O": [[0.101, 1.731, 9.309], [4.132, 2.184, 1.806], [4.752, 6.907, 10.66], [5.311, 10.333, 6.861], [0.098, 6.34, 2.271], [2.288, 7.818, 10.371], [8.021, 6.186, 0.121], [6.822, 2.684, 3.533], [7.828, 7.0, 3.449], [6.787, 8.717, 1.101], [2.844, 10.34, 8.859], [5.058, 2.402, 7.533], [4.936, 6.617, 2.57], [7.208, 3.868, 7.899], [2.099, 8.126, 2.461], [9.575, 8.561, 1.573], [6.233, 4.408, 1.829], [2.716, 6.591, 4.907], [8.905, 6.263, 7.463], [4.732, 8.534, 4.287], [9.019, 1.363, 2.227], [3.044, 4.983, 1.561], [7.792, 2.796, 10.426], [1.751, 3.298, 7.215], [4.78, 4.313, 10.209], [8.306, 8.385, 9.108], [9.438, 2.481, 7.098], [2.983, 0.151, 3.563], [4.139, 5.077, 7.236], [3.105, 1.169, 5.983], [5.289, 1.302, 9.873], [9.076, 10.571, 10.63], [6.169, 6.162, 8.73], [1.462, 1.19, 1.323], [7.781, 9.856, 3.474], [2.321, 5.374, 9.323], [0.293, 10.687, 6.516], [6.368, 7.797, 6.677], [10.384, 4.536, 8.545], [7.596, 0.597, 8.209], [10.763, 1.596, 4.588], [2.504, 9.367, 5.736], [8.664, 9.111, 6.459], [6.649, 0.876, 1.581], [0.797, 4.067, 0.277], [1.01, 3.131, 2.826], [0.207, 5.015, 5.191], [8.831, 4.383, 2.526], [3.975, 3.531, 4.532], [10.532, 7.894, 4.625], [0.493, 10.218, 3.14], [5.427, 0.706, 4.131], [8.142, 4.631, 5.556], [5.762, 5.678, 5.304], [3.464, 7.564, 8.125], [0.685, 7.197, 7.158], [0.943, 9.818, 0.305], [2.643, 2.334, 10.064], [10.718, 6.899, 10.025], [5.65, 9.097, 9.322], [7.948, 0.937, 5.564], [0.044, 9.176, 8.567], [3.818, 10.105, 0.692]], "Sn": [[3.569, 3.267, 6.438], [2.208, 10.089, 1.927], [1.234, 3.575, 9.116], [4.257, 10.307, 5.185], [1.489, 0.287, 4.983], [6.967, 5.744, 6.925], [6.981, 9.513, 7.675], [9.797, 4.372, 6.646], [10.089, 8.822, 10.368], [8.115, 10.191, 1.518], [6.036, 3.081, 9.325], [6.685, 7.531, 10.195], [7.702, 2.935, 1.641], [1.534, 0.613, 10.019], [2.327, 3.108, 1.292]], "Zn": [[4.413, 0.646, 8.213], [9.208, 5.628, 9.544], [7.303, 2.15, 6.924], [8.869, 6.395, 1.838], [10.657, 4.598, 3.283], [8.949, 1.352, 9.388], [1.626, 9.529, 7.455], [8.515, 8.338, 4.703], [6.241, 8.074, 2.91]]}}, "run_times": ["r²SCAN response to a field in our DFT code, 4 runs (98 to 103 atoms): 28 to 30 s each on one H100."]}